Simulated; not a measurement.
{"film": "amorphous In–Ga–Zn oxide (In:Ga:Zn = 1:1:2)", "defect": "a proton", "series": "Protons in whole cells of amorphous In–Ga–Zn oxides, from film to film", "method": "Plane-wave PAW DFT in our DFT code, at the one k-point (¼, ¼, ¼) and at the film's own fixed lattice. r²SCAN found the structures, with the middle of a smooth cutoff at 330 eV in the searches and then at 540 eV. HSE06, DD-PBE0 and HISS are single points at those structures, at 510 eV. DD-PBE0 has 1/ε∞ = 0.28 of exact exchange, by the film's calculated ε∞, and HISS is a double range-separated hybrid. An even number of electrons was relaxed without spin, and then tested for a lower magnetic state in r²SCAN, but not in the hybrids. \"HSE06, relaxed\" has each structure converged again in HSE06. The search alone was at the k-point (½, ½, ½). A site is named by the metals about its O in the perfect film. The proton was relaxed from three starts on every O, and from more on the lower ones, with no anneal of the film. The hydride was relaxed in holes throughout the cell, and again about the lowest. A minimum or a hop wasn't kept if its atoms that move over 0.5 Å are 20 or more, and form a chain across the cell, and so join their own images. A glass can relax for good when it's disturbed. So at low or limiting minima the defect was undone and the film relaxed, and any gain of over 0.05 eV was added back there, and at each minimum that is nearer to that film than to the first. That test can miss a gain, so a low site may still owe some of its depth to one. It can also find a gain that a form hadn't taken, which puts that form too high. At −1, H was also searched throughout the cell as a hydroxyl beside two electrons that metals trap, mostly by drawing two metals together as the O between them made way. That search was at (¼, ¼, ¼), and passed over any form whose undoing left the glass itself lower. Each such form has its own correction for images. It had no hops, so how fast it arises is unknown. Hops between those minima were then tried in rounds, the likeliest to carry the flow first, by nudged elastic bands or from guessed saddles, and each saddle was converged and relaxed down both sides. It gets the lesser of their gains, and lies no lower than either. A converged elastic band also joins its own ends, at its top, and a low one that failed to was run longer, with twice the images. A band can step over a narrow saddle or a gain, or pass through a minimum or a hop that spans the cell, and so may join its ends too low. The search paired only minima whose O lie within 3.5 Å in the perfect film, and tried at most two hops between two O. But the film can shift two O together, so a last stage also allowed pairs whose O lie further apart, and any hop that was guessed to be low. It tried those that were likely to lower the way across, in up to six rounds. The long-range barrier is the top of the lowest way that was found from a site to its own periodic image, over the cell's lowest site, without the zero-point energy. The diffusivity D is that of one defect in equilibrium on the whole periodic network, as the mean of three axes. The search aims at the lowest way in any direction, so D is often that of one channel, which repeats from cell to cell. Rates are from harmonic transition-state theory with quantum modes and no thermal expansion, times Skodje and Truhlar's tunnelling factor for a parabolic barrier. A prefactor is one saddle's rate divided by exp(−barrier/kT), so it includes the zero-point energy, which the barrier leaves out. Every method's rate has r²SCAN's prefactor, in which any other mode within 15 cm⁻¹ of zero counts as 15. The modes are the whole cell's, at the search's settings. A site's share of the time includes its vibrations' free energy, and a rate from the lowest site counts only for that site's share. Only the sites and saddles that matter most were converged at 540 eV, and have their own hybrids and modes. The rest keep the search's energies, moved as those moved on average, though a hybrid can reorder them by a few tenths of an eV. A linear fit of ours, of the hybrids' energies to interatomic distances, then picked any further minima of charge +1 that a hybrid might put under the lowest, and up to three of those were converged too. One was passed over if it lay in another relaxed film, or if its own or a neighbour's undoing showed a gain in r²SCAN, or by that fit one of over half its depth in a hybrid. No value is the fit's. It also picked saddles to converge, where their assumed heights made a hybrid's way across seem too low or too high. A step's free energy is never taken as lower than that of either end. Where unconverged minima more than halved D in that way, the weightiest were converged too. A missed hop would make D too low, and a missed deeper site too high. A real film also has rarer and deeper sites than one cell, and other defects that trap, so fewer defects should move more slowly there. A formation energy has the Fermi level at the same method's conduction edge, with the atoms at rest, counts O from ½O₂ and H from ½H₂, and has Kumagai and Oba's correction for a charge's images, as the mean over the cell's converged structures at that charge. The level is the Fermi level at which the lowest forms that were found at the two charges tie, wherever they lie in the cell. It's counted from that edge, so one in the gap is negative. D at the edge is for the Fermi level at the conduction edge, if the proton freely becomes the cell's lowest hydride or, where that was searched, its lowest hydroxyl beside two trapped electrons, which are assumed not to move. It counts H's own three modes in each. A hydride can in fact hop, which may raise it by several decades where the (+1/−1) level is in the gap, while a lower form at −1 would lower it. In, Ga and Zn count as bonded to O within 2.65, 2.35 and 2.5 Å, and to H within 2.45, 2.2 and 2.25. A bond to O is broken or made if it passes that by 0.15 Å on both sides.", "film's_making": "The film is modelled by 8 cubic, periodic and stoichiometric cells of 162 atoms, with no surface and no hydrogen of their own. A learned potential cooled each from a melt, at 30 K/ps from 1,900 to 700 K, at no pressure. Most compositions were cooled more slowly, but those like this one then tend to crystallise. r²SCAN relaxed the cells to zero pressure, though a cube keeps a shear stress of about 1 GPa, and aged them: it put a vacancy (neutral, and +2) or a proton at each O, or a hydride beside each metal atom, relaxed, undid that and relaxed again, and kept any form that was over 0.04 eV lower with no O–O or metal–metal bond. A wider search can still find lower ones. A sputtered or ALD film isn't made so, and its structure may differ.", "known_errors": "In six cells of different compositions, r²SCAN's search went on with more starts at every O and about 70% more hops, but within its limits on which minima it pairs. That moved the barrier by at most 0.04 eV (3%), and D at 300 °C by at most 0.4 of a decade. An anneal by a learned potential, of 32 ps at up to 900 K, then led to a deeper site in two, by 0.12 and 0.18 eV (9 and 15% of the barrier, and about a decade in D), or in all six, by up to 0.5, if changes that span the cell count. In 14 cells the lowest site and the two weightiest saddles were converged again in a cell eight times as large, in r²SCAN at the lower cutoff and with no new search. The heights of 27 saddles moved by 0.12 eV (root mean square; 9% of the mean barrier), and by up to 0.3, while 1 didn't converge. None of those cells was of lowered density. Some of a site's depth in a hybrid may be a gain of the film's that r²SCAN lacks. The remaining tests were of single hops in such films. At the full cutoff and with opposite finite differences, 12 hops' r²SCAN prefactors moved by 0.08 of a decade (root mean square; 20%), but the harmonic approximation itself wasn't tested. At the same structures, 31 r²SCAN barriers differed in VASP by 0.05 eV (root mean square; 6%). Against the RPA at the same structures, 36 barriers of defects with H were on average 12% lower in r²SCAN, and 7 to 8% in HSE06 and DD-PBE0, while HISS's scattered by 12%. For 24 of bare vacancies, the root mean square difference was 5% in HSE06 and DD-PBE0, 10% in r²SCAN and 14% in HISS.", "lab_check": "For H⁺ in crystalline In₂O₃, HSE06's diffusivity at 450 °C was 6 times the measured one, within our bar of 30 times, but its activation energy was 44% (0.21 eV) too high, which misses our bar of 25%. In amorphous InGaZnO₄, HSE06's diffusivity (a geometric mean of eight cells) was off from four measured ones by a factor of 12 (from the logarithms' root mean square), within the bar of 30, being about 12 times too low at 100 °C and 19 times too high at 400. Its activation energy was 54% (0.44 eV) over the slope through those four, which misses the bar of 25%, and the other methods' were 46 to 68% over. The search was widened after the first comparison, in which HSE06 had a factor of 14 and 61%. The four are from one study, by way of a later paper's figure, of films rich in H whose ratio we took to be 1:1:1, and don't lie on one line: deuterium's slope up to 200 °C is 0.89 eV, and H's from 300 °C is 1.29. In crystalline ZnO, where we set no bar as measured slopes disagree, HSE06's diffusivity at 300 °C was about 85 times two measured ones, which traps may lower. Models of films' anneals and transistors' drift that were built on like calculations have missed their tests against measurements.", "cell": {"name": "cell 2", "atoms": "In18 Ga18 Zn36 O90", "side_Å": 12.79, "film's_density_g/cm³": 5.67, "defects_per_cm³": "5e+20"}, "search": "408 relaxations and 407 tried hops (2 of them in the last stage) gave 358 minima and 314 saddles that were kept. Of those, 9 sites and 12 tops were converged at 540 eV and kept, which in r²SCAN at 300 °C have 78% of the defect's time and 75% of the resistance. The main ones are given.", "lowest_sites": [{"site": "O 90 (In2Zn)", "hydrogen": [{"nearest_O_Å": 1.019, "next_O_Å": 1.58, "between_those_O_Å": 2.58, "nearest_O's_metals": "Zn at 2.13 Å (4 O), In at 2.17 Å (5 O), In at 2.39 Å (5 O)", "Bader_charge_e": 0.62}], "film's_change": {"furthest_move": "O by 0.39 Å"}, "over_the_lowest_eV": {"r²SCAN": 0.0, "HSE06": 0.06, "DD-PBE0": 0.07, "HISS": 0.17, "HSE06, relaxed": 0.06}, "share_of_the_defect's_time_in_r²SCAN": {"100 °C": "10%", "400 °C": "5%"}}, {"site": "O 91 (InGaZn)", "hydrogen": [{"nearest_O_Å": 0.992, "next_O_Å": 1.78, "between_those_O_Å": 2.69, "nearest_O's_metals": "Ga at 1.88 Å (4 O), Zn at 2.20 Å (4 O), In at 2.39 Å (6 O)", "Bader_charge_e": 0.63}], "film's_change": {"furthest_move": "In by 0.43 Å"}, "over_the_lowest_eV": {"r²SCAN": 0.0, "HSE06": 0.08, "DD-PBE0": 0.1, "HISS": 0.19, "HSE06, relaxed": 0.09}, "share_of_the_defect's_time_in_r²SCAN": {"100 °C": "11%", "400 °C": "6%"}}, {"site": "O 87 (InGaZn2)", "hydrogen": [{"nearest_O_Å": 1.002, "next_O_Å": 1.57, "between_those_O_Å": 2.55, "nearest_O's_metals": "Zn at 2.01 Å (4 O), In at 2.22 Å (5 O), Zn at 2.40 Å (5 O)", "Bader_charge_e": 0.61}], "film's_change": {"furthest_move": "Zn by 0.59 Å", "move_over_0.5_Å": "1 Zn and 1 O", "bonds_broken": "1 Ga–O and 1 Zn–O", "bonds_made": "1 Zn–O"}, "over_the_lowest_eV": {"r²SCAN": 0.01, "HSE06": 0.0, "DD-PBE0": 0.0, "HISS": 0.0, "HSE06, relaxed": 0.0}, "share_of_the_defect's_time_in_r²SCAN": {"100 °C": "1%", "400 °C": "1%"}}, {"site": "O 73 (InGaZn2)", "hydrogen": [{"nearest_O_Å": 0.972, "next_O_Å": 2.02, "between_those_O_Å": 2.89, "nearest_O's_metals": "Zn at 1.96 Å (4 O), In at 2.17 Å (6 O)", "Bader_charge_e": 0.59}], "film's_change": {"furthest_move": "Zn by 0.86 Å", "move_over_0.5_Å": "1 Zn and 1 O", "bonds_broken": "2 Zn–O", "bonds_made": "2 Zn–O"}, "over_the_lowest_eV": {"r²SCAN": 0.03, "HSE06": 0.12, "DD-PBE0": 0.15, "HISS": 0.24, "HSE06, relaxed": 0.13}, "share_of_the_defect's_time_in_r²SCAN": {"100 °C": "30%", "400 °C": "27%"}}], "lowest_way_across_in_r²SCAN": {"steps": 18, "sites": "O 120 (InGaZn), O 115 (InGaZn2), O 125 (Ga2Zn), O 130 (GaZn3), O 123 (In2Zn2), O 153 (InGaZn2), O 76 (In2Zn2), O 120 (InGaZn)"}, "limiting_steps": [{"step": "the film rearranges about the defect", "top": "a saddle", "sites": ["InGaZn"], "H_moves_Å": 0.91, "film's_change": {"furthest_move": "Ga by 1.15 Å", "move_over_0.5_Å": "1 Ga and 1 O", "bonds_broken": "1 Ga–O", "bonds_made": "1 Ga–O"}, "hydrogen": [{"nearest_O_Å": 0.974, "next_O_Å": 2.16, "between_those_O_Å": 2.83, "nearest_O's_metals": "Ga at 1.88 Å (4 O), Zn at 2.12 Å (4 O), In at 2.31 Å (6 O)", "Bader_charge_e": 0.6}], "atoms_within_3.5_Å_of_the_moving_H_xyz": "H 0.00 0.00 0.00; O -0.04 -0.29 -0.93; O -1.57 -0.31 1.44; Ga -1.72 -1.13 -0.96; Zn 1.52 -1.73 -0.88; O 0.80 -2.47 0.78; Zn -0.34 0.60 2.62; In -0.43 1.60 -2.19; O -1.65 2.23 -0.57; O 1.39 2.24 -1.20; Zn -2.68 1.05 0.64; O 3.07 -0.71 -0.46; O 0.30 2.40 2.08; O 1.49 -0.21 2.92; Zn 3.07 1.16 -0.59; O -1.57 -2.90 -0.82; O -3.33 -0.37 -0.64; Ga 1.48 -1.96 2.38; O -1.87 0.01 -2.91", "imaginary_wavenumber_cm⁻¹": 115, "over_the_lowest_site_eV": {"r²SCAN": 0.98, "HSE06": 1.17, "DD-PBE0": 1.23, "HISS": 1.48, "HSE06, relaxed": 1.18}, "prefactor_from_r²SCAN's_lowest_site_THz": {"100 °C": 9.5, "200 °C": 9.1, "300 °C": 9.1, "400 °C": 9.3}, "share_of_the_network's_resistance_in_r²SCAN": {"100 °C": "43%", "400 °C": "24%"}, "sets_the_barrier_in": ["r²SCAN", "HSE06", "HSE06, relaxed"]}, {"step": "the proton moves to another O", "top": "a saddle", "sites": ["In2Zn2", "In2Zn2"], "H_moves_Å": 1.87, "film's_change": {"furthest_move": "Zn by 0.53 Å", "move_over_0.5_Å": "2 Zn", "bonds_broken": "1 Zn–O", "bonds_made": "1 Zn–O"}, "hydrogen": [{"nearest_O_Å": 1.211, "next_O_Å": 1.26, "between_those_O_Å": 2.4, "nearest_O's_metals": "Zn at 2.06 Å (5 O), In at 2.13 Å (6 O), In at 2.17 Å (5 O)", "Bader_charge_e": 0.58}], "atoms_within_3.5_Å_of_the_moving_H_xyz": "H 0.00 0.00 0.00; O 0.57 -1.07 -0.05; O -0.39 1.03 0.62; In 1.06 -0.12 1.79; O 1.53 0.88 -1.79; In -2.48 0.44 0.88; In -0.97 -2.37 -0.84; In -0.50 1.42 -2.27; Zn 1.84 -1.15 -1.67; O -2.23 -1.58 0.75; O -2.36 1.50 -1.03; O -1.21 -0.43 -2.83; O 2.62 1.46 0.87; Zn -1.22 2.98 0.03", "imaginary_wavenumber_cm⁻¹": 1117, "over_the_lowest_site_eV": {"r²SCAN": 1.09, "HSE06": 1.15, "DD-PBE0": 1.18, "HISS": 1.27, "HSE06, relaxed": 1.16}, "prefactor_from_r²SCAN's_lowest_site_THz": {"100 °C": 280.0, "200 °C": 110.0, "300 °C": 69.0, "400 °C": 51.0}, "share_of_the_network's_resistance_in_r²SCAN": {"100 °C": "12%", "400 °C": "5%"}}, {"step": "the proton moves to another O", "top": "a saddle", "sites": ["GaZn2", "InGaZn2"], "H_moves_Å": 3.06, "film's_change": {"furthest_move": "O by 0.89 Å", "move_over_0.5_Å": "2 O", "bonds_broken": "1 In–O"}, "hydrogen": [{"nearest_O_Å": 1.211, "next_O_Å": 1.25, "between_those_O_Å": 2.46, "nearest_O's_metals": "Ga at 1.99 Å (5 O), In at 2.09 Å (6 O), Zn at 2.31 Å (5 O)", "Bader_charge_e": 0.61}], "atoms_within_3.5_Å_of_the_moving_H_xyz": "H 0.00 0.00 0.00; O 0.90 0.76 -0.30; O -0.85 -0.80 0.45; Zn 0.44 -2.19 0.40; Zn 0.75 0.92 2.01; O 1.68 -1.00 1.45; Ga -2.30 -0.61 -0.59; In 0.10 1.77 -1.95; O -1.58 0.25 -2.10; Ga 2.69 0.01 0.13; O -0.77 2.21 2.00; O 0.61 -2.81 -1.48; O -3.13 0.85 0.15; O -1.43 3.02 -0.97", "imaginary_wavenumber_cm⁻¹": 854, "over_the_lowest_site_eV": {"r²SCAN": 1.09, "HSE06": 1.22, "DD-PBE0": 1.26, "HISS": 1.38, "HSE06, relaxed": 1.23}, "prefactor_from_r²SCAN's_lowest_site_THz": {"100 °C": 36.0, "200 °C": 20.0, "300 °C": 14.0, "400 °C": 11.0}, "share_of_the_network's_resistance_in_r²SCAN": {"100 °C": "10%", "400 °C": "8%"}, "sets_the_barrier_in": ["HISS"]}, {"step": "the proton moves to another O", "top": "a saddle", "sites": ["InGaZn", "InGaZn2"], "H_moves_Å": 1.15, "film's_change": {"furthest_move": "O by 0.19 Å"}, "hydrogen": [{"nearest_O_Å": 1.174, "next_O_Å": 1.32, "between_those_O_Å": 2.48, "nearest_O's_metals": "Ga at 1.88 Å (4 O), Zn at 2.06 Å (4 O), In at 2.22 Å (5 O)", "Bader_charge_e": 0.62}], "atoms_within_3.5_Å_of_the_moving_H_xyz": "H 0.00 0.00 0.00; O 0.41 -0.05 -1.10; O -0.74 0.10 1.09; Ga -1.13 -0.93 -1.73; Zn -2.01 1.30 0.22; Zn 0.40 1.02 2.35; O 1.46 -2.17 0.45; Zn 2.07 -1.27 -1.17; O -2.64 -0.11 -1.03; O -1.01 2.56 -0.95; In 0.32 1.77 -2.36; O -0.91 -2.66 -1.33; In -1.56 -1.26 2.67; Ga 2.15 -1.62 2.04; O 2.20 0.13 2.62; O 1.02 2.80 1.76", "imaginary_wavenumber_cm⁻¹": 851, "over_the_lowest_site_eV": {"r²SCAN": 0.98, "HSE06": 1.16, "DD-PBE0": 1.23, "HISS": 1.52, "HSE06, relaxed": 1.16}, "prefactor_from_r²SCAN's_lowest_site_THz": {"100 °C": 550.0, "200 °C": 260.0, "300 °C": 160.0, "400 °C": 120.0}, "share_of_the_network's_resistance_in_r²SCAN": {"100 °C": "2%", "400 °C": "2%"}, "sets_the_barrier_in": ["DD-PBE0"]}], "long-range_barrier_eV": {"r²SCAN": 0.98, "HSE06": 1.17, "DD-PBE0": 1.23, "HISS": 1.38, "HSE06, relaxed": 1.18}, "its_range_across_methods": {"eV": 0.39, "percent_of_their_mean": 33}, "that_barrier_plus_the_lowest_site's_formation_energy_eV": {"r²SCAN": 0.03, "HSE06": 0.35, "DD-PBE0": 0.81, "HISS": 0.81, "HSE06, relaxed": 0.39}, "level_(+1/−1)_between_the_lowest_forms,_with_H⁻_alone_at_−1,_from_the_conduction_edge_eV": {"r²SCAN": 0.72, "HSE06": 0.55, "DD-PBE0": 0.14, "HISS": 0.18, "HSE06, relaxed": 0.53}, "that_level_with_the_lower_of_H⁻_and_a_hydroxyl_beside_two_trapped_electrons_eV": {"r²SCAN": 0.3, "HSE06": 0.13, "DD-PBE0": -0.27, "HISS": -0.16, "HSE06, relaxed": 0.11}, "methods_agree_on_that_one's_sign": false, "diffusivity": {"100 °C": {"log10_of_D_in_cm²/s": {"HSE06": -16.5, "DD-PBE0": -16.9, "HISS": -18.3, "HSE06, relaxed": -16.6}, "range_in_decades": 2.6, "log10_of_D_at_the_edge": {"HSE06": -16.5, "DD-PBE0": -23.6, "HISS": -22.5, "HSE06, relaxed": -16.6}, "proton's_over_deuteron's_in_r²SCAN": 1.5}, "200 °C": {"log10_of_D_in_cm²/s": {"r²SCAN": -13.0, "HSE06": -13.6, "DD-PBE0": -13.9, "HISS": -14.9, "HSE06, relaxed": -13.6}, "range_in_decades": 1.8, "log10_of_D_at_the_edge": {"r²SCAN": -13.0, "HSE06": -13.6, "DD-PBE0": -18.9, "HISS": -18.0, "HSE06, relaxed": -13.6}, "proton's_over_deuteron's_in_r²SCAN": 1.5}, "300 °C": {"log10_of_D_in_cm²/s": {"r²SCAN": -11.3, "HSE06": -11.7, "DD-PBE0": -11.9, "HISS": -12.7, "HSE06, relaxed": -11.8}, "range_in_decades": 1.4, "log10_of_D_at_the_edge": {"r²SCAN": -11.3, "HSE06": -11.7, "HSE06, relaxed": -11.8}, "proton's_over_deuteron's_in_r²SCAN": 1.5}, "400 °C": {"log10_of_D_in_cm²/s": {"r²SCAN": -10.0, "HSE06": -10.4, "DD-PBE0": -10.6, "HISS": -11.2, "HSE06, relaxed": -10.4}, "range_in_decades": 1.1, "log10_of_D_at_the_edge": {"r²SCAN": -10.0, "HSE06": -10.4, "DD-PBE0": -13.5, "HISS": -12.9, "HSE06, relaxed": -10.4}, "proton's_over_deuteron's_in_r²SCAN": 1.4}}, "Arrhenius_fit_of_D": {"activation_energy_eV": {"r²SCAN": 0.94, "HSE06": 1.02, "DD-PBE0": 1.04, "HISS": 1.18, "HSE06, relaxed": 1.01}, "log10_of_D0_in_cm²/s": {"r²SCAN": -3.0, "HSE06": -2.8, "DD-PBE0": -2.8, "HISS": -2.3, "HSE06, relaxed": -2.8}}, "notes": ["The defect was undone at 41 minima of charge +1, and the film gained under 0.05 eV at each."], "run_times": ["rough r²SCAN relaxations of a search, in our DFT code, 47 runs (162 atoms): 37 to 252 s each on 4 vCPUs (AMD EPYC, Intel Xeon).", "rough r²SCAN searches for saddles, from guesses or nudged elastic bands, with their descents, in our DFT code, 135 runs (163 atoms): 422 to 4,324 s each on 4 vCPUs (AMD EPYC, Intel Xeon).", "rough r²SCAN searches for saddles, from guesses or nudged elastic bands, with their descents, in our DFT code, 2 runs (163 atoms): 265 to 885 s each on 8 vCPUs (Intel Xeon).", "r²SCAN relaxation and single point, in our DFT code, 9 runs (163 atoms): 12 to 22 s each on one H200.", "single points in HSE06, DD-PBE0, HISS, with the search for lower states, in our DFT code, 21 runs (163 atoms): 37 to 71 s each on one H200.", "HSE06 relaxation and single point, in our DFT code, 9 runs (163 atoms): 20 to 27 s each on one H200.", "the whole cell's rough r²SCAN force constants, by finite differences, in our DFT code, 21 runs (163 atoms): 111 to 182 s each on one H200.", "r²SCAN saddle search and single point, in our DFT code, 12 runs (163 atoms): 13 to 26 s each on one H200.", "HSE06 saddle search and single point, in our DFT code, 12 runs (163 atoms): 26 to 34 s each on one H200.", "the molecule H₂ in each method, in our DFT code (2 atoms): 43 s on one H200."]}